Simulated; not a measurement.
{"material": "amorphous SiO₂/largely crystalline HfO₂ with an oxide layer of 75% Ge and 25% Y", "family": "dipole layers between amorphous silica and largely crystalline hafnia", "design": {"dopant": "Ge", "codopant": "Y", "share": 25}, "added_cations_1e14_per_cm2": {"Ge": 5.44, "Y": 1.81}, "method": "Learned potentials made this structure. NEP89 quenched the two films, and PET-MAD relaxed them, and then, with every mass set to 25 u, melted the middle of the stack at 5000 K, held it at 3200 K for 4.5 ps, cooled it to 1400 K in 9 ps and then to 100 K, and relaxed it. r²SCAN at 500 eV (PAW, Γ point, dipole correction) then relaxed it for up to 12 steps, towards 0.12 eV/Å. Atoms tagged 0 stayed where the potentials put them, and those tagged 2 moved as one body. The undoped stacks' and crystalline oxides' values were calculated beforehand in the DFT code, with the same PAW files. A threshold shift is the vacuum step of a blank, which is the same stack with a layer of HfO₂, less this stack's.", "check_against_measurements": "This method missed its check: for six elements, differences between mean shifts were 0.32 V off, where 0.25 was allowed and predicting no change gives 0.44. That supports a large change's direction, and not its size. The other quantities are unchecked. No measured shift was compared for Ge. Measured with Y alone, in other stacks: −0.14 V for 0.1 nm of its oxide, and −0.22 V for 0.7 nm (Zheng et al., IEEE Transactions on Electron Devices, 2022).", "limits": "There is no silicon channel, gate metal or fixed charge, and the layer was put at the interface by hand. The potentials have no explicit long-range electrostatics. PET-MAD's energies favour large dipoles more than r²SCAN's do, so it probably exaggerates differences between layers. The slab's free faces can set its gap. The melt's height is fixed by an assumed volume for each oxide, which the added thickness mostly repeats.", "note": "This is one small glass. Its step scatters from glass to glass by 0.6 to 1.2 V, depending on the layer, so only the mean of many is a prediction. A state's shares are as the DFT code divides it among the atoms, and another division would give other shares.", "zero_of_the_shifts": "The blank only adds HfO₂ to HfO₂, which should shift nothing, yet its vacuum step lies 0.26 ± 0.05 V from that of the stack with no layer, for an unknown cause. So the zero of these shifts is unsure by about that much, and those from the blank were mostly more negative than the measured ones. This layer's mean shift is negative from the blank and positive from the stack with no layer, so the calculation doesn't show which way it moves a threshold.", "threshold_shift_of_all_cells_V": {"mean": -0.084, "standard_error": 0.071, "cells": 126, "mean_from_the_stack_with_no_layer": 0.177}, "r2SCAN": {"vacuum_step_hafnia_less_silica_eV": 0.175, "slab_gap_eV": 3.65, "highest_filled_state_shares": {"Si": 0.0, "O": 0.94, "Hf": 0.06, "Ge": 0.0, "Y": 0.0}, "lowest_empty_state_shares": {"Si": 0.01, "O": 0.47, "Hf": 0.51, "Ge": 0.01, "Y": 0.0}, "threshold_shift_V": -1.335, "largest_force_left_eV_per_angstrom": 0.069, "dopants": {"Ge": {"effective_coordination_number": 4.12, "oxygen_bond_angstrom": 1.769, "share_of_its_oxygens_on_Si": 0.05, "share_of_its_oxygens_on_Hf": 0.6}, "Y": {"effective_coordination_number": 4.17, "oxygen_bond_angstrom": 2.178, "share_of_its_oxygens_on_Si": 0.25, "share_of_its_oxygens_on_Hf": 0.25}}, "Si_O_Si_bridges": 47, "oxygens_on_one_Si": 2, "O_O_bonds": 0}, "structure_from_the_learned_potentials": {"cell_angstrom": [10.5, 10.5, 30.0], "elements": "Si Si O O Si O Si O Si Si O O O O O O Si O O Si O O Si O O O O O Si O O O O Si O O Si Si O O Si O Si Si O O Si Si O O O O O O Si O O O O O O O Si O O Si O Si Si O O Si O O O O O O Hf O Hf O O O Hf O O O O O O O Hf O O Hf O O O Hf O Hf Hf Hf Hf O Hf O Hf Hf O Hf O O O O O Hf O O Hf Hf O O Hf Hf O O O O O O O O O Hf Hf O O O Hf O Hf Hf Ge Ge Y Ge O O O O O O O O Ge Ge Y O O O O Ge O O O", "tags": "01010000111000011101111001001111111001100001110001010110001110011110111022211112211121111122122211112122122121122121211221212111121112221121111211111111111111111111111", "positions_angstrom": [[4.026, 0.804, 6.379], [8.075, 3.911, 12.018], [7.85, 9.579, 5.533], [7.644, 6.757, 10.191], [6.425, 9.243, 6.29], [7.815, 1.216, 8.747], [9.622, 6.257, 6.208], [5.628, 2.714, 9.026], [4.694, 7.91, 11.038], [2.805, 2.47, 11.032], [1.289, 5.47, 11.883], [0.784, 2.546, 5.688], [5.471, 4.987, 5.739], [0.204, 5.222, 5.508], [9.85, 6.064, 7.827], [5.32, 7.737, 9.556], [6.948, 2.15, 9.804], [1.868, 9.768, 9.594], [6.724, 6.075, 7.8], [6.326, 6.474, 9.282], [10.442, 4.359, 9.953], [3.653, 3.746, 10.52], [0.462, 4.142, 11.491], [9.876, 7.841, 5.861], [8.093, 5.905, 5.698], [4.371, 9.426, 11.46], [2.8, 4.302, 5.627], [1.184, 4.244, 7.701], [7.421, 6.907, 11.786], [6.442, 1.267, 11.081], [1.583, 6.271, 9.364], [2.243, 1.848, 9.656], [7.366, 2.827, 12.967], [4.706, 4.014, 9.32], [5.586, 5.205, 9.945], [3.598, 0.368, 7.912], [8.024, 10.09, 8.656], [1.858, 6.629, 10.929], [5.834, 7.311, 12.117], [4.524, 2.376, 6.223], [1.084, 0.961, 5.991], [5.212, 10.276, 5.906], [9.383, 9.387, 6.103], [8.687, 9.579, 11.521], [9.645, 3.873, 12.343], [3.722, 1.473, 11.921], [1.238, 4.073, 6.089], [2.177, 0.593, 8.701], [4.113, 4.438, 7.88], [3.762, 10.048, 13.939], [6.049, 7.687, 5.892], [3.418, 6.944, 11.187], [2.629, 0.649, 5.51], [7.876, 9.491, 10.143], [6.939, 1.298, 12.64], [6.734, 9.429, 7.893], [9.28, 9.691, 7.708], [1.032, 0.646, 7.579], [7.772, 3.411, 10.472], [1.474, 2.924, 11.806], [0.979, 7.919, 11.277], [10.432, 10.447, 5.41], [4.257, 4.004, 6.322], [8.266, 0.233, 12.583], [7.596, 5.435, 12.424], [1.133, 9.482, 10.998], [8.368, 8.153, 12.313], [0.467, 5.274, 8.721], [3.502, 10.434, 12.41], [0.052, 5.434, 14.894], [10.138, 10.036, 11.046], [6.55, 6.152, 6.206], [5.49, 9.809, 23.778], [7.955, 8.39, 22.436], [2.94, 9.932, 23.892], [6.249, 2.475, 16.658], [9.752, 5.539, 17.864], [0.149, 1.234, 21.833], [7.774, 3.035, 17.81], [10.463, 9.96, 23.935], [9.791, 1.386, 23.582], [1.913, 0.001, 16.146], [0.17, 8.333, 21.899], [3.986, 4.097, 17.391], [9.558, 4.723, 23.449], [3.271, 8.071, 18.514], [9.314, 3.341, 19.401], [9.276, 6.521, 20.19], [6.667, 6.553, 20.337], [0.255, 4.789, 21.828], [3.051, 6.59, 23.819], [7.979, 4.538, 22.265], [4.929, 1.346, 19.9], [0.555, 3.049, 23.728], [8.424, 6.415, 23.91], [6.711, 9.994, 22.209], [6.182, 0.65, 13.85], [5.069, 4.409, 14.767], [5.482, 4.793, 21.833], [10.496, 8.333, 19.684], [5.519, 1.333, 21.973], [2.561, 10.046, 18.466], [4.194, 8.272, 23.33], [1.884, 3.045, 22.203], [4.895, 8.02, 19.77], [2.707, 8.299, 21.916], [1.596, 9.995, 22.285], [6.335, 8.055, 14.982], [4.246, 1.086, 23.583], [7.826, 9.938, 18.534], [4.274, 6.079, 19.55], [9.616, 8.065, 23.487], [0.364, 6.475, 23.791], [5.402, 8.315, 21.716], [2.785, 4.837, 21.975], [6.599, 10.216, 20.118], [5.772, 1.776, 24.59], [5.443, 4.479, 19.837], [9.36, 10.061, 19.998], [8.642, 2.995, 24.291], [6.92, 6.364, 22.392], [0.18, 4.937, 19.729], [8.03, 0.905, 22.861], [3.677, 1.317, 18.249], [4.314, 4.973, 23.484], [7.959, 6.501, 18.734], [6.252, 8.001, 18.24], [6.855, 4.858, 18.297], [4.611, 6.916, 16.44], [3.47, 3.05, 23.653], [1.222, 2.972, 20.192], [4.105, 9.945, 19.885], [1.677, 6.564, 16.636], [5.543, 6.802, 23.766], [2.724, 1.181, 22.061], [1.678, 6.499, 22.221], [2.333, 2.925, 18.33], [1.453, 9.816, 20.204], [6.002, 4.328, 24.27], [3.937, 3.113, 20.087], [3.184, 6.154, 17.769], [8.864, 8.239, 18.255], [10.185, 1.475, 19.69], [6.832, 2.843, 23.351], [1.296, 6.698, 14.954], [0.458, 9.44, 16.156], [7.681, 9.813, 14.781], [10.302, 4.536, 16.412], [3.728, 2.008, 15.43], [1.12, 1.19, 18.397], [1.924, 10.189, 12.188], [6.798, 9.907, 16.757], [0.811, 8.945, 17.832], [8.837, 3.622, 16.251], [9.462, 10.208, 15.901], [6.417, 2.607, 19.494], [4.855, 3.266, 16.029], [3.531, 0.298, 15.491], [4.802, 6.414, 14.303], [0.495, 8.274, 14.833], [1.246, 6.763, 20.204], [2.721, 6.663, 13.997], [4.232, 9.669, 16.653], [5.594, 8.474, 16.567], [1.937, 4.877, 18.767], [8.614, 1.218, 18.228], [1.101, 3.45, 16.806]]}, "structure_after_r2SCAN": {"cell_angstrom": [10.5, 10.5, 30.0], "elements": "Si Si O O Si O Si O Si Si O O O O O O Si O O Si O O Si O O O O O Si O O O O Si O O Si Si O O Si O Si Si O O Si Si O O O O O O Si O O O O O O O Si O O Si O Si Si O O Si O O O O O O Hf O Hf O O O Hf O O O O O O O Hf O O Hf O O O Hf O Hf Hf Hf Hf O Hf O Hf Hf O Hf O O O O O Hf O O Hf Hf O O Hf Hf O O O O O O O O O Hf Hf O O O Hf O Hf Hf Ge Ge Y Ge O O O O O O O O Ge Ge Y O O O O Ge O O O", "tags": "01010000111000011101111001001111111001100001110001010110001110011110111022211112211121111122122211112122122121122121211221212111121112221121111211111111111111111111111", "positions_angstrom": [[4.026, 0.804, 6.379], [8.083, 3.894, 12.015], [7.85, 9.579, 5.533], [7.646, 6.743, 10.18], [6.425, 9.243, 6.29], [7.815, 1.216, 8.747], [9.622, 6.257, 6.208], [5.628, 2.714, 9.026], [4.703, 7.911, 11.07], [2.813, 2.464, 11.033], [1.29, 5.469, 11.876], [0.784, 2.546, 5.688], [5.471, 4.987, 5.739], [0.204, 5.222, 5.508], [9.85, 6.064, 7.827], [5.322, 7.748, 9.575], [6.947, 2.147, 9.805], [1.854, 9.779, 9.598], [6.724, 6.075, 7.8], [6.32, 6.481, 9.285], [10.443, 4.359, 9.949], [3.657, 3.743, 10.52], [0.467, 4.14, 11.489], [9.876, 7.841, 5.861], [8.093, 5.905, 5.698], [4.366, 9.414, 11.524], [2.8, 4.302, 5.627], [1.184, 4.244, 7.701], [7.435, 6.89, 11.78], [6.436, 1.257, 11.068], [1.58, 6.272, 9.365], [2.261, 1.855, 9.642], [7.371, 2.808, 12.956], [4.707, 4.012, 9.323], [5.579, 5.21, 9.936], [3.598, 0.368, 7.912], [8.024, 10.09, 8.656], [1.866, 6.632, 10.934], [5.857, 7.308, 12.118], [4.524, 2.376, 6.223], [1.084, 0.961, 5.991], [5.212, 10.276, 5.906], [9.383, 9.387, 6.103], [8.683, 9.565, 11.54], [9.652, 3.859, 12.338], [3.731, 1.475, 11.924], [1.238, 4.073, 6.089], [2.177, 0.593, 8.701], [4.113, 4.438, 7.88], [3.695, 10.091, 13.999], [6.049, 7.687, 5.892], [3.428, 6.937, 11.185], [2.629, 0.649, 5.51], [7.897, 9.489, 10.14], [6.915, 1.288, 12.632], [6.734, 9.429, 7.893], [9.28, 9.691, 7.708], [1.032, 0.646, 7.579], [7.777, 3.401, 10.466], [1.475, 2.918, 11.789], [0.998, 7.929, 11.28], [10.432, 10.447, 5.41], [4.257, 4.004, 6.322], [8.217, 0.199, 12.598], [7.608, 5.417, 12.406], [1.131, 9.495, 11.015], [8.399, 8.116, 12.286], [0.467, 5.274, 8.721], [3.498, 10.448, 12.459], [0.01, 5.449, 14.969], [10.134, 10.042, 11.083], [6.55, 6.152, 6.206], [5.418, 9.826, 23.873], [7.884, 8.407, 22.531], [2.868, 9.95, 23.987], [6.216, 2.473, 16.74], [9.718, 5.553, 17.952], [0.072, 1.256, 21.926], [7.736, 3.037, 17.906], [10.391, 9.978, 24.03], [9.72, 1.403, 23.677], [1.845, 0.056, 16.208], [0.099, 8.331, 21.988], [3.948, 4.103, 17.469], [9.487, 4.741, 23.544], [3.244, 8.087, 18.6], [9.268, 3.339, 19.484], [9.229, 6.518, 20.285], [6.624, 6.599, 20.43], [0.188, 4.806, 21.919], [2.98, 6.607, 23.914], [7.908, 4.555, 22.36], [4.863, 1.357, 19.997], [0.483, 3.066, 23.823], [8.353, 6.433, 24.004], [6.64, 10.011, 22.304], [6.106, 0.672, 13.823], [5.065, 4.401, 14.846], [5.419, 4.806, 21.924], [10.44, 8.335, 19.78], [5.448, 1.351, 22.068], [2.506, 10.053, 18.568], [4.123, 8.29, 23.425], [1.813, 3.062, 22.298], [4.86, 8.049, 19.864], [2.636, 8.316, 22.011], [1.524, 10.013, 22.38], [6.28, 8.118, 15.049], [4.175, 1.103, 23.678], [7.774, 9.946, 18.646], [4.256, 6.091, 19.633], [9.545, 8.082, 23.582], [0.293, 6.493, 23.886], [5.331, 8.327, 21.815], [2.713, 4.855, 22.07], [6.516, 10.206, 20.204], [5.7, 1.794, 24.685], [5.399, 4.478, 19.937], [9.288, 10.064, 20.093], [8.57, 3.013, 24.386], [6.849, 6.382, 22.487], [0.137, 4.939, 19.814], [7.959, 0.923, 22.956], [3.631, 1.318, 18.329], [4.242, 4.99, 23.579], [7.916, 6.51, 18.836], [6.195, 8.02, 18.313], [6.828, 4.856, 18.41], [4.578, 6.913, 16.518], [3.399, 3.067, 23.748], [1.166, 2.978, 20.274], [4.024, 9.964, 19.998], [1.651, 6.535, 16.71], [5.471, 6.819, 23.861], [2.653, 1.198, 22.156], [1.606, 6.517, 22.316], [2.278, 2.93, 18.402], [1.375, 9.835, 20.294], [5.931, 4.346, 24.365], [3.889, 3.128, 20.174], [3.146, 6.169, 17.881], [8.812, 8.247, 18.354], [10.139, 1.474, 19.779], [6.76, 2.86, 23.446], [1.286, 6.686, 15.029], [0.433, 9.444, 16.222], [7.588, 9.909, 14.903], [10.253, 4.556, 16.494], [3.685, 2.023, 15.519], [1.07, 1.197, 18.482], [1.925, 10.222, 12.184], [6.724, 9.951, 16.864], [0.77, 8.951, 17.904], [8.79, 3.638, 16.34], [9.431, 10.183, 15.919], [6.366, 2.598, 19.582], [4.822, 3.27, 16.118], [3.463, 0.319, 15.568], [4.79, 6.404, 14.398], [0.551, 8.291, 14.894], [1.2, 6.779, 20.274], [2.709, 6.607, 14.062], [4.154, 9.656, 16.698], [5.536, 8.491, 16.648], [1.902, 4.876, 18.861], [8.575, 1.212, 18.303], [1.049, 3.464, 16.888]]}, "run_times": ["melt and quench of 2 cells with the learned potential PET-MAD, 64 runs (167 atoms): 2,322 to 6,673 s each on 4 vCPUs (AMD EPYC, Intel Xeon).", "r²SCAN relaxation, 127 runs (167 atoms): 107 to 737 s each on 16 vCPUs (AMD EPYC, Intel Xeon).", "HSE06 single point, 4 runs (167 atoms): 471 to 529 s each on 16 vCPUs (AMD EPYC)."]}